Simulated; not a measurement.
{"material": "amorphous SiO₂/largely crystalline HfO₂ with an oxide layer of 75% In and 25% Sr", "family": "dipole layers between amorphous silica and largely crystalline hafnia", "design": {"dopant": "In", "codopant": "Sr", "share": 25}, "added_cations_1e14_per_cm2": {"In": 5.44, "Sr": 1.81}, "method": "Learned potentials made this structure. NEP89 quenched the two films, and PET-MAD relaxed them, and then, with every mass set to 25 u, melted the middle of the stack at 5000 K, held it at 3200 K for 4.5 ps, cooled it to 1400 K in 9 ps and then to 100 K, and relaxed it. r²SCAN at 500 eV (PAW, Γ point, dipole correction) then relaxed it for up to 12 steps, towards 0.12 eV/Å. Atoms tagged 0 stayed where the potentials put them, and those tagged 2 moved as one body. The undoped stacks' and crystalline oxides' values were calculated beforehand in the DFT code, with the same PAW files. A threshold shift is the vacuum step of a blank, which is the same stack with a layer of HfO₂, less this stack's.", "check_against_measurements": "This method missed its check: for six elements, differences between mean shifts were 0.32 V off, where 0.25 was allowed and predicting no change gives 0.44. That supports a large change's direction, and not its size. The other quantities are unchecked. No measured shift was compared for In. Measured with Sr alone, in other stacks: the most negative of five caps of unknown dose (Kirsch et al., Applied Physics Letters, 2008), whose shifts were 0.25 to 0.6 V in size (Sivasubramani et al., VLSI Symposium 2007).", "limits": "There is no silicon channel, gate metal or fixed charge, and the layer was put at the interface by hand. The potentials have no explicit long-range electrostatics. PET-MAD's energies favour large dipoles more than r²SCAN's do, so it probably exaggerates differences between layers. The slab's free faces can set its gap. The melt's height is fixed by an assumed volume for each oxide, which the added thickness mostly repeats.", "note": "This is one small glass. Its step scatters from glass to glass by 0.6 to 1.2 V, depending on the layer, so only the mean of many is a prediction. A state's shares are as the DFT code divides it among the atoms, and another division would give other shares.", "zero_of_the_shifts": "The blank only adds HfO₂ to HfO₂, which should shift nothing, yet its vacuum step lies 0.26 ± 0.05 V from that of the stack with no layer, for an unknown cause. So the zero of these shifts is unsure by about that much, and those from the blank were mostly more negative than the measured ones.", "threshold_shift_of_all_cells_V": {"mean": -0.549, "standard_error": 0.076, "cells": 127, "mean_from_the_stack_with_no_layer": -0.278}, "r2SCAN": {"vacuum_step_hafnia_less_silica_eV": -2.263, "slab_gap_eV": 3.084, "highest_filled_state_shares": {"O": 0.94, "Si": 0.0, "Hf": 0.04, "Sr": 0.01, "In": 0.0}, "lowest_empty_state_shares": {"O": 0.5, "Si": 0.01, "Hf": 0.11, "Sr": 0.01, "In": 0.36}, "threshold_shift_V": 0.619, "largest_force_left_eV_per_angstrom": 0.088, "dopants": {"In": {"effective_coordination_number": 4.6, "oxygen_bond_angstrom": 2.096, "share_of_its_oxygens_on_Si": 0.48, "share_of_its_oxygens_on_Hf": 0.64}, "Sr": {"effective_coordination_number": 6.2, "oxygen_bond_angstrom": 2.593, "share_of_its_oxygens_on_Si": 0.38, "share_of_its_oxygens_on_Hf": 0.69}}, "Si_O_Si_bridges": 41, "oxygens_on_one_Si": 14, "O_O_bonds": 0}, "structure_from_the_learned_potentials": {"cell_angstrom": [10.5, 10.5, 29.0], "elements": "O Si Si O O Si Si O O Si O O Si O O O O O Si O O O O O O O O O Si O O Si O O O Si Si O O O Si O O O Si O O Si O O Si Si Si O Si O O O O Si O O Si Si Si O Si Si O O O O O O Hf O Hf Hf O O O O Hf Hf O Hf O O O O O O Hf Hf O O Hf Hf O O Hf O O Hf Hf O O O O Hf Hf O O Hf O O Hf O O O O O Hf O O Hf O Hf O Hf O O O O Hf O O O Hf O O O O Hf O O Sr In In O In O O O O Sr O O O In In In O", "tags": "0111010000010110100011110101010100000000111101111010001110010101110110011122112221212211122212112211221222211112112111221212121112222212112211211111111111111111111", "positions_angstrom": [[0.079, 10.281, 7.816], [9.885, 3.616, 13.823], [7.397, 5.618, 10.652], [0.74, 3.868, 10.006], [1.404, 2.57, 7.612], [7.217, 3.132, 9.214], [5.028, 10.358, 7.18], [2.867, 2.865, 5.502], [10.083, 4.404, 7.835], [9.795, 4.608, 6.224], [2.537, 8.238, 8.584], [8.76, 3.062, 9.708], [1.362, 2.436, 5.99], [8.775, 8.374, 11.948], [4.818, 0.528, 11.288], [9.0, 10.304, 5.657], [7.608, 7.035, 9.957], [5.268, 10.115, 8.759], [1.043, 3.939, 8.412], [8.203, 4.44, 5.873], [8.599, 9.272, 9.435], [3.314, 6.189, 12.495], [1.862, 0.92, 11.214], [0.629, 9.217, 10.186], [4.459, 1.349, 6.876], [7.91, 9.393, 14.198], [0.972, 0.906, 5.6], [3.902, 8.541, 10.901], [0.024, 10.211, 6.178], [10.168, 3.184, 12.192], [4.045, 9.175, 6.647], [5.949, 1.669, 11.635], [6.815, 3.069, 7.656], [0.403, 8.743, 5.657], [2.076, 5.134, 8.017], [9.358, 0.05, 8.868], [3.682, 5.298, 8.239], [0.218, 3.483, 5.463], [10.279, 6.094, 5.774], [7.656, 1.917, 5.537], [2.815, 7.554, 11.704], [8.906, 5.137, 11.149], [6.379, 5.634, 11.914], [5.26, 2.964, 12.341], [0.621, 7.326, 6.397], [3.981, 5.336, 9.799], [7.052, 1.26, 12.742], [5.007, 9.676, 10.394], [6.438, 9.131, 10.917], [2.228, 7.192, 6.186], [8.958, 8.293, 13.58], [4.264, 2.882, 6.348], [7.805, 0.562, 6.402], [8.265, 0.832, 7.947], [0.481, 0.126, 10.977], [6.457, 2.053, 10.128], [6.741, 4.632, 9.581], [6.435, 10.212, 6.398], [4.238, 3.925, 7.605], [1.508, 9.129, 14.243], [4.31, 6.599, 7.485], [1.657, 7.04, 10.612], [3.308, 7.849, 7.195], [9.77, 3.807, 10.72], [1.15, 7.927, 9.313], [9.974, 0.958, 10.021], [7.058, 3.302, 6.085], [7.859, 8.48, 10.612], [1.895, 8.78, 15.775], [5.545, 3.432, 5.468], [0.199, 7.421, 7.982], [10.318, 0.336, 12.454], [9.569, 7.285, 19.901], [4.68, 2.379, 17.523], [4.182, 3.827, 22.011], [0.301, 3.83, 23.485], [5.243, 8.952, 19.182], [6.397, 9.494, 15.702], [5.598, 5.582, 21.528], [3.068, 5.577, 21.723], [2.742, 0.326, 23.533], [5.805, 5.019, 14.961], [6.846, 2.076, 23.111], [0.461, 5.764, 19.326], [8.32, 5.577, 21.723], [6.847, 9.075, 23.111], [1.966, 0.226, 14.206], [1.35, 0.105, 18.752], [0.306, 4.824, 14.265], [7.992, 7.325, 23.535], [5.551, 3.83, 23.483], [5.595, 2.08, 21.526], [5.177, 6.62, 15.886], [1.597, 9.074, 23.113], [4.502, 0.296, 19.807], [2.149, 2.739, 18.652], [1.597, 5.576, 23.113], [4.184, 7.327, 22.012], [9.208, 9.058, 17.928], [10.022, 3.86, 19.849], [1.597, 2.076, 23.111], [0.301, 0.33, 23.484], [7.306, 2.12, 18.757], [9.434, 3.827, 22.011], [9.433, 7.328, 22.011], [0.3, 7.331, 23.487], [0.346, 2.08, 21.528], [7.925, 0.745, 15.946], [9.488, 0.383, 19.873], [8.215, 7.153, 18.143], [5.528, 5.741, 19.441], [3.069, 9.076, 21.723], [1.386, 7.663, 18.912], [5.402, 2.041, 19.293], [7.992, 0.325, 23.534], [3.184, 6.248, 15.571], [1.49, 1.728, 12.981], [1.929, 5.366, 18.055], [2.742, 7.324, 23.536], [3.068, 2.078, 21.722], [7.268, 5.212, 18.595], [8.319, 9.077, 21.723], [3.282, 3.921, 17.494], [2.743, 3.826, 23.536], [9.783, 2.087, 17.772], [9.433, 0.328, 22.01], [4.287, 8.46, 17.474], [8.341, 0.506, 17.874], [6.555, 10.02, 17.968], [4.182, 0.327, 22.01], [5.55, 0.331, 23.484], [0.348, 5.581, 21.529], [8.319, 2.078, 21.721], [5.55, 7.33, 23.486], [0.156, 9.156, 19.39], [0.347, 9.08, 21.527], [2.952, 3.378, 15.663], [4.253, 7.28, 19.931], [6.848, 5.576, 23.113], [5.598, 9.08, 21.528], [5.406, 8.111, 14.681], [4.631, 3.861, 19.845], [7.993, 3.826, 23.535], [0.564, 1.901, 19.349], [2.176, 8.423, 12.936], [9.643, 5.681, 17.809], [5.661, 2.528, 14.865], [7.335, 5.468, 13.708], [2.464, 7.352, 17.184], [4.656, 5.505, 17.664], [4.191, 4.518, 11.593], [6.96, 7.5, 16.662], [8.306, 3.689, 14.125], [10.409, 8.814, 14.098], [5.069, 0.323, 15.452], [2.971, 0.45, 16.602], [2.603, 3.399, 12.8], [8.679, 6.846, 14.152], [10.382, 2.144, 14.382], [8.634, 3.764, 18.245], [2.352, 4.909, 14.246], [8.726, 0.821, 13.873], [6.723, 7.543, 19.427]]}, "structure_after_r2SCAN": {"cell_angstrom": [10.5, 10.5, 29.0], "elements": "O Si Si O O Si Si O O Si O O Si O O O O O Si O O O O O O O O O Si O O Si O O O Si Si O O O Si O O O Si O O Si O O Si Si Si O Si O O O O Si O O Si Si Si O Si Si O O O O O O Hf O Hf Hf O O O O Hf Hf O Hf O O O O O O Hf Hf O O Hf Hf O O Hf O O Hf Hf O O O O Hf Hf O O Hf O O Hf O O O O O Hf O O Hf O Hf O Hf O O O O Hf O O O Hf O O O O Hf O O Sr In In O In O O O O Sr O O O In In In O", "tags": "0111010000010110100011110101010100000000111101111010001110010101110110011122112221212211122212112211221222211112112111221212121112222212112211211111111111111111111", "positions_angstrom": [[0.079, 10.281, 7.816], [9.952, 3.599, 13.772], [7.399, 5.612, 10.6], [0.736, 3.873, 10.001], [1.404, 2.57, 7.612], [7.213, 3.1, 9.201], [5.028, 10.358, 7.18], [2.867, 2.865, 5.502], [10.083, 4.404, 7.835], [9.795, 4.608, 6.224], [2.537, 8.238, 8.584], [8.755, 3.06, 9.683], [1.362, 2.436, 5.99], [8.811, 8.278, 11.879], [4.866, 0.481, 11.298], [9.0, 10.304, 5.657], [7.652, 6.994, 9.859], [5.268, 10.115, 8.759], [1.043, 3.939, 8.412], [8.203, 4.44, 5.873], [8.616, 9.259, 9.413], [3.381, 6.203, 12.422], [1.921, 0.961, 11.085], [0.648, 9.218, 10.16], [4.459, 1.349, 6.876], [7.979, 9.424, 14.062], [0.972, 0.906, 5.6], [3.922, 8.526, 10.832], [0.024, 10.211, 6.178], [10.16, 3.143, 12.143], [4.045, 9.175, 6.647], [5.995, 1.635, 11.571], [6.815, 3.069, 7.656], [0.403, 8.743, 5.657], [2.076, 5.134, 8.017], [9.358, 0.05, 8.868], [3.682, 5.298, 8.239], [0.218, 3.483, 5.463], [10.279, 6.094, 5.774], [7.656, 1.917, 5.537], [2.85, 7.55, 11.634], [8.889, 5.114, 11.15], [6.41, 5.707, 11.877], [5.356, 2.954, 12.272], [0.621, 7.326, 6.397], [4.0, 5.387, 9.786], [7.164, 1.257, 12.608], [5.038, 9.65, 10.371], [6.458, 9.061, 10.882], [2.228, 7.192, 6.186], [9.031, 8.304, 13.506], [4.264, 2.882, 6.348], [7.805, 0.562, 6.402], [8.265, 0.832, 7.947], [0.548, 0.147, 10.897], [6.461, 1.974, 10.048], [6.697, 4.574, 9.621], [6.435, 10.212, 6.398], [4.238, 3.925, 7.605], [1.568, 9.19, 14.126], [4.31, 6.599, 7.485], [1.651, 7.026, 10.593], [3.308, 7.849, 7.195], [9.764, 3.797, 10.691], [1.151, 7.919, 9.297], [9.982, 0.969, 10.002], [7.058, 3.302, 6.085], [7.881, 8.429, 10.556], [1.927, 8.89, 15.669], [5.545, 3.432, 5.468], [0.199, 7.421, 7.982], [10.424, 0.35, 12.383], [9.583, 7.453, 19.544], [4.771, 2.57, 17.185], [4.22, 3.997, 21.653], [0.338, 3.999, 23.128], [5.319, 9.13, 18.88], [6.364, 9.59, 15.42], [5.635, 5.752, 21.17], [3.106, 5.746, 21.365], [2.78, 0.495, 23.176], [5.871, 5.092, 14.73], [6.884, 2.246, 22.754], [0.475, 5.925, 18.999], [8.357, 5.747, 21.365], [6.884, 9.245, 22.754], [2.072, 0.269, 14.04], [1.389, 0.263, 18.444], [0.322, 4.871, 14.107], [8.029, 7.495, 23.177], [5.589, 4.0, 23.125], [5.633, 2.249, 21.168], [5.189, 6.719, 15.53], [1.635, 9.244, 22.755], [4.542, 0.475, 19.467], [2.224, 2.858, 18.342], [1.634, 5.745, 22.756], [4.221, 7.497, 21.654], [9.253, 9.219, 17.562], [10.04, 4.018, 19.49], [1.634, 2.246, 22.753], [0.339, 0.499, 23.127], [7.379, 2.309, 18.423], [9.472, 3.996, 21.653], [9.471, 7.498, 21.654], [0.338, 7.501, 23.13], [0.384, 2.25, 21.17], [7.904, 0.915, 15.656], [9.522, 0.54, 19.524], [8.265, 7.319, 17.77], [5.609, 5.915, 19.094], [3.107, 9.246, 21.365], [1.441, 7.81, 18.676], [5.476, 2.207, 18.952], [8.03, 0.495, 23.176], [3.192, 6.33, 15.354], [1.59, 1.786, 12.851], [2.005, 5.503, 17.847], [2.779, 7.493, 23.178], [3.106, 2.248, 21.364], [7.334, 5.376, 18.221], [8.356, 9.247, 21.365], [3.331, 4.074, 17.194], [2.78, 3.996, 23.179], [9.85, 2.23, 17.411], [9.47, 0.497, 21.652], [4.392, 8.666, 17.157], [8.39, 0.669, 17.554], [6.613, 10.21, 17.702], [4.22, 0.497, 21.652], [5.588, 0.501, 23.126], [0.385, 5.751, 21.171], [8.356, 2.248, 21.364], [5.588, 7.5, 23.129], [0.193, 9.31, 19.03], [0.385, 9.25, 21.169], [2.893, 3.46, 15.421], [4.308, 7.448, 19.575], [6.885, 5.745, 22.755], [5.635, 9.25, 21.17], [5.408, 8.23, 14.351], [4.696, 4.024, 19.494], [8.03, 3.995, 23.178], [0.608, 2.063, 19.001], [2.22, 8.424, 12.859], [9.711, 5.862, 17.432], [5.89, 2.591, 14.737], [7.51, 5.495, 13.589], [2.616, 7.474, 17.014], [4.692, 5.694, 17.357], [4.313, 4.528, 11.535], [6.921, 7.642, 16.369], [8.381, 3.693, 14.133], [10.467, 8.871, 14.002], [5.07, 0.444, 15.18], [3.016, 0.617, 16.38], [2.664, 3.451, 12.609], [8.783, 6.887, 14.17], [10.506, 2.155, 14.313], [8.706, 3.935, 17.823], [2.354, 4.999, 14.016], [8.841, 0.834, 13.709], [6.794, 7.702, 19.09]]}, "run_times": ["melt and quench of 2 cells with the learned potential PET-MAD, 64 runs (163 atoms): 2,027 to 4,912 s each on 4 vCPUs (AMD EPYC, Intel Xeon).", "r²SCAN relaxation, 127 runs (163 atoms): 136 to 1,043 s each on 16 vCPUs (AMD EPYC, Intel Xeon).", "HSE06 single point, 4 runs (163 atoms): 420 to 833 s each on 16 vCPUs (AMD EPYC, Intel Xeon)."]}